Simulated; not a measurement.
{"formula": "RbMnSbTe3", "space_group": "P2_1/m", "property": "orbital make-up of the electronic states", "method": {"name": "r²SCAN+rVV10, with Löwdin's projections of the states", "program": "our DFT code", "known_error": "In our tests on 61 crystals, our DFT code and VASP agreed within 0.05 eV on a centre and 1 point on a share nine times in ten, but another choice of orbitals often changes a share by 10 to 60% of itself, and typically moves a centre by 0.1 eV, or by 0.3 for an early metal's d and 0.7 for a metal's p."}, "notes": ["Our DFT code projects the states on free atoms' orbitals, made orthogonal by Löwdin's method, and our own script averages over energy, so counts and shares are approximate.", "A shell's centre is the mean energy of the middle 80% of its filled states, over all its element's atoms, and its marks are the means around their 10% and 90% points. Its count includes its share of the bonds, so a formally empty shell has one too.", "Energies are from the valence-band top, and states are counted down to −12 eV, or −17 for Rb 4p, Sb 5s, Sb 5p, Te 5s and Te 5p. A shell may have gaps between its marks, so its centre is a mean and needn't be a level. Weight in a distant band can pull a mark far out, and the centre too.", "The shares of the highest filled and the lowest empty state are means over any states that are degenerate with them. Those within 0.3 eV can differ, since a flatter band nearby can outweigh that state.", "The rest of the states lies in shells that aren't named, such as most elements' outer s, or in no orbital, as between the atoms. Most metals' empty p shells aren't projected on, so their neighbours' counts and shares take in part of that weight.", "These states are calculated without spin–orbit coupling, which would split Rb 4p, Sb 5p and Te 5p.", "The remaining notes are on the crystal's structure and ground state.", "Without a U, the gap in r²SCAN+rVV10 of a compound with moments on an open d shell can be several times too narrow.", "With spin–orbit coupling a gap in r²SCAN+rVV10 is usually too narrow, so it needn't be nearer the real one than the gap without.", "r²SCAN+rVV10 can choose the wrong magnetic order, or give one to a crystal that really has none."], "caution": "The crystal's structure or ground state is in some doubt; see the notes after the results.", "values": {"filled_shells": {"Rb 4p": {"electrons_per_atom": 6.0, "centre_eV": -11.33, "lower_mark_eV": -11.6, "upper_mark_eV": -10.9}, "Mn 3d": {"electrons_per_atom": 5.4, "centre_eV": -3.06, "lower_mark_eV": -3.9, "upper_mark_eV": -1.2}, "Sb 5s": {"electrons_per_atom": 1.9, "centre_eV": -8.37, "lower_mark_eV": -11.9, "upper_mark_eV": -1.1}, "Sb 5p": {"electrons_per_atom": 2.6, "centre_eV": null, "lower_mark_eV": null, "upper_mark_eV": -1.9}, "Te 5s": {"electrons_per_atom": 1.8, "centre_eV": -10.65, "lower_mark_eV": -11.8, "upper_mark_eV": -7.5}, "Te 5p": {"electrons_per_atom": 4.7, "centre_eV": -2.05, "lower_mark_eV": -4.2, "upper_mark_eV": -0.5}}, "shares_within_0.3_eV_of_the_valence_band_top_percent": {"Te 5p": 77, "Sb 5s": 11, "Mn 3d": 6, "Sb 5p": 2, "the rest": 3}, "shares_within_0.3_eV_of_the_conduction_band_bottom_percent": {"Sb 5p": 45, "Te 5p": 21, "Mn 3d": 16, "Te 5s": 7, "the rest": 10}, "shares_of_the_highest_filled_state_percent": {"Te 5p": 78, "Sb 5s": 12, "Mn 3d": 5, "Sb 5p": 1, "the rest": 3}, "shares_of_the_lowest_empty_state_percent": {"Sb 5p": 53, "Te 5p": 17, "Te 5s": 10, "Mn 3d": 8, "the rest": 11}}, "structure": {"cell": {"a": 9.902, "b": 4.432, "c": 10.419, "beta": 107.74}, "sites": [["Rb", "2e", 0.2007, 0.25, 0.242], ["Mn", "2e", 0.0774, 0.25, 0.6017], ["Sb", "2e", 0.6675, 0.25, 0.126], ["Te", "2e", 0.1181, 0.25, 0.8728], ["Te", "2e", 0.54, 0.25, 0.8395], ["Te", "2e", 0.7954, 0.25, 0.468]], "relaxed_in": "r²SCAN+rVV10", "starting_structure": "a calculated one from the Alexandria database"}, "ground_state": {"method": "r²SCAN+rVV10", "program": "our DFT code", "energy_above_hull_meV_per_atom": 11, "magnetic_order": "antiferromagnetic"}, "notes_on_the_results": {"notes": ["Part of Sb 5p lies far down, among the s bands, which pull its lower mark down to −8.9 eV, and can pull its centre too, which comes out at −3.62 eV, so neither is given as a value.", "The highest energy at which Rb 4p holds most of the states is −11.10 eV, with no empty range between that and the next filled states.", "The remaining notes are on the crystal's structure and ground state.", "The ground state's band edges weren't searched for again with spin–orbit coupling, so its gap with that may be too wide."]}, "run_times": {"this_property": ["Our DFT code, r²SCAN+rVV10 single point with density of states (24 atoms, 54 k-points, 234-point k-mesh for the density of states, spin-polarised): 6.8 min on 16 vCPUs (Intel Xeon)."]}}